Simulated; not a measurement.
{"material": "A free film of cubic (fluorite, Fm-3m) CeO2 with (111) faces, 5 layers of cations thick, at its crystal's own lattice, with 3 × (O replaced by 2 F) on each face of the cell", "series": ["A free film of cubic (fluorite, Fm-3m) CeO2 with (111) faces, 5 layers of cations thick, at its crystal's own lattice, with both faces ended alike. What changes is the ending.", "A free film of cubic (fluorite, Fm-3m) CeO2 with (111) faces, 5 layers of cations thick, at its crystal's own lattice, with n × (O replaced by 2 F) on each face of the cell. What changes is the number n."], "method": "Plane-wave PAW DFT in VASP 6.6.1, with static nuclei and a 600 eV cutoff, on a neutral periodic film of Ce20O34F12 with 14 Å of vacuum and a dipole correction. It was cut from the crystal's r²SCAN+rVV10 structure (indexed on a cell of 5.427, 5.427 and 5.427 Å at 90.0°, 90.0° and 90.0°), with a face of 7.675 × 7.675 Å at 60.0°. Energies are on a 1×2 k-mesh that is shifted off Γ. Levels are on a 2×2 one with Γ, which can miss a band's edge, and so are HSE06's energies, as differences from r²SCAN+rVV10's. One-shot HSE06 is HSE06's energy and levels on r²SCAN+rVV10's orbitals, without self-consistency. There is no vibrational energy, substrate or electrode. The learned potential PET-MAD, with an electrostatic term of ours, relaxed 1493 arrangements of a face on 3 cuts of the crystal, with the inside held, and then 80 whole films. With its steps, r²SCAN+rVV10 relaxed 5 structures, and this is the lowest that keeps the phase. The others ended +0.10, +0.19, +0.19 and +0.47 eV from it. No larger cell was searched, and no other phase unless the film fell into it. Every atom was free, with no symmetry. The other functionals' values are single points on that structure and on its crystal's. By our own marks, a film keeps its phase if at most a twentieth of its middle layers' bonds break, as few are new, and as vectors they lie within 0.35 Å of the crystal's on average. A bond that moves by over 1.2 Å counts as broken.", "known_errors": ["We have no measured energy for this sort of ending.", "The crystals' ionisation energies in HSE06, one-shot or self-consistent, against 9 from photoemission on oxides and GaN: 7% off on average (our mark is 10%), and 3 are too large in size; the changes between them are 71% off (mark 50%), and 24 of 27 go the right way. This missed our marks.", "A search with twice the effort, from another seed, found a lower form, by over 0.02 J/m², in 3 of 34 films with an ending or moved ions that keep their phase. The largest gain was 0.09 J/m², or 8% of their mean surface energy.", "The records give the forms so found, but a film with no such start may have missed as much.", "In PBEsol, Quantum ESPRESSO's energies for each area differ from VASP's by 1.1% on average, in 82 of our bare films.", "On average over the 20 of our bare CeO2 films that had both, one-shot HSE06 differs from self-consistent HSE06 by 1.1% in the energy for each area, -0.05 eV (-0.7%) in the ionisation energy and +1.02 eV (+32.1%) in the gap."], "thickness_at_the_crystal's_density_nm": 1.57, "r²SCAN+rVV10_phase": "Of the 64 bonds that its middle has as cut, it has broken 0, and it has made 0 new. As vectors they lie 0.04 Å from the crystal's. The coordination there is 8.0. So it keeps its phase.", "energies": {"about": "The film's energy over that of its crystal and the gases, for the area of its two faces, so it's their mean. The cell takes up 12 HF and gives off 6 H2O, as free molecules at 0 K.", "surface_energy_J_per_m2": {"r²SCAN+rVV10": -0.408, "r²SCAN": -0.528, "PBEsol": -0.321, "LDA": -0.448, "one-shot HSE06": -0.39}, "the_compound's_usual_phase": "cubic (fluorite, Fm-3m)", "the_film's_energy_over_that_phase's_crystal_and_the_gases_meV_per_cation": {"r²SCAN+rVV10": -129.8, "r²SCAN": -168.1, "PBEsol": -102.2, "LDA": -142.7, "one-shot HSE06": -124.3}, "coverage": "5.88 × (O replaced by 2 F) per nm²", "energy_of_the_change_from_the_bare_film_eV": {"for": "each (O replaced by 2 F)", "r²SCAN+rVV10": -1.552, "r²SCAN": -1.455, "PBEsol": -1.218, "LDA": -1.557, "one-shot HSE06": -1.266, "methods_agree_on_the_sign": "yes"}}, "r²SCAN+rVV10_stress": {"about": "The film's stress beyond its crystal's, as the mean of its two faces. It's positive where a face would shrink, and x is along the cell's first axis.", "surface_stress_N_per_m": {"xx": -0.18, "yy": -0.2, "xy": -0.02}}, "levels_eV": {"the_top's_vacuum_over_the_bottom's": {"r²SCAN+rVV10": 0.0, "r²SCAN": 0.0, "PBEsol": 0.0, "LDA": 0.0}, "about_the_edges": "Against the vacuum beside each face. The film's own edges are its last filled and first empty levels, wherever in the film they lie. The crystal's edges are those of the bulk, placed by the mean potential at the middle layers' cations, so they leave out surface states and confinement.", "the_film's_own_edges": {"r²SCAN+rVV10": {"top": {"ionisation_energy": 7.72, "electron_affinity": 6.05}, "bottom": {"ionisation_energy": 7.72, "electron_affinity": 6.05}, "gap": 1.67}, "one-shot HSE06": {"top": {"ionisation_energy": 8.26, "electron_affinity": 4.21}, "bottom": {"ionisation_energy": 8.26, "electron_affinity": 4.21}, "gap": 4.05}}, "the_crystal's_edges": {"r²SCAN+rVV10": {"top": {"ionisation_energy": 7.71, "electron_affinity": 5.54}, "bottom": {"ionisation_energy": 7.71, "electron_affinity": 5.54}, "gap": 2.18}, "one-shot HSE06": {"top": {"ionisation_energy": 8.24, "electron_affinity": 3.8}, "bottom": {"ionisation_energy": 8.24, "electron_affinity": 3.8}, "gap": 4.44}}, "change_in_the_crystal's_ionisation_energy_from_the_bare_film_as_the_faces'_mean": {"r²SCAN+rVV10": 1.04, "one-shot HSE06": 1.03, "methods_agree_on_the_sign": "yes"}}, "r²SCAN+rVV10_structure": {"about": "Coordinations are Hoppe's effective ones, with their weighted bond lengths. An anion's charge is Bader's, with its hydrogens'. A face's anions are those down to 1.2 Å under its outer layer of cations.", "space_group_within_0.05_A": "P1", "its_cut_leaves_two_like_faces": true, "the_crystal": {"coordination": 8.0, "bond_A": 2.35, "bader_charge_e": 2.39, "anions": ["8 O on 4 cations at 2.35 Å, -1.19 e"]}, "layers_of_cations_from_the_top": {"coordination": [7.9, 7.9, 8.0, 7.9, 7.9], "bond_A": [2.337, 2.344, 2.35, 2.344, 2.337], "bader_charge_e": [2.48, 2.39, 2.39, 2.39, 2.48]}, "spacings_between_them_A": [3.149, 3.136, 3.136, 3.148], "their_changes_from_the_crystal's_percent": [0.5, 0.1, 0.1, 0.5], "each_face's_anions_and_any_foreign_ones_inside": {"top": ["3 F on 2 cations at 2.35 Å, -0.71 e", "3 F on 3 cations at 2.41 Å, -0.75 e", "1 O on 3 cations at 2.26 Å, -1.10 e", "4 O on 4 cations at 2.37 Å, -1.14 e"], "bottom": ["3 F on 2 cations at 2.35 Å, -0.71 e", "3 F on 3 cations at 2.41 Å, -0.75 e", "1 O on 3 cations at 2.26 Å, -1.10 e", "4 O on 4 cations at 2.37 Å, -1.14 e"]}, "cell_A": [[7.675, 0.0, 0.0], [3.837, 6.646, 0.0], [0.0, 0.0, 29.3]], "fractional_positions": {"F": "0.1137 0.7688 0.7613; 0.7688 0.1137 0.7613; 0.1108 0.1107 0.7605; 0.9882 0.5019 0.7461; 0.5019 0.9881 0.7460; 0.0015 0.0015 0.6841; 0.4984 0.5031 0.3159; 0.9981 0.9901 0.2541; 0.5116 0.9901 0.2540; 0.3892 0.7212 0.2394; 0.3861 0.3824 0.2387; 0.7311 0.3823 0.2387", "O": "0.5037 0.5037 0.7338; 0.6768 0.6762 0.6916; 0.1867 0.1875 0.6840; 0.1627 0.6338 0.6836; 0.6339 0.1627 0.6836; 0.3418 0.8234 0.6383; 0.8233 0.3416 0.6381; 0.8314 0.8316 0.6337; 0.3365 0.3363 0.6280; 0.9945 0.4987 0.5806; 0.0030 0.0017 0.5806; 0.4983 0.9941 0.5805; 0.5034 0.5048 0.5794; 0.6656 0.1665 0.5273; 0.1660 0.6652 0.5269; 0.1669 0.1681 0.5267; 0.6680 0.6665 0.5259; 0.8328 0.8365 0.4736; 0.3316 0.8344 0.4735; 0.8333 0.3304 0.4731; 0.3354 0.3318 0.4729; 0.9954 0.5075 0.4207; 0.5047 0.9922 0.4195; 0.0024 0.9930 0.4194; 0.4977 0.5057 0.4193; 0.1635 0.1731 0.3718; 0.6683 0.1629 0.3665; 0.1580 0.6648 0.3618; 0.6768 0.6650 0.3617; 0.3375 0.2966 0.3164; 0.8658 0.2965 0.3164; 0.3127 0.8739 0.3159; 0.8233 0.8533 0.3084; 0.9962 0.5074 0.2663", "Ce": "0.3260 0.8290 0.7156; 0.8291 0.3261 0.7155; 0.8375 0.8374 0.7137; 0.3360 0.3359 0.7132; 0.6668 0.6668 0.6084; 0.1679 0.1680 0.6072; 0.1664 0.6652 0.6063; 0.6652 0.1664 0.6062; 0.5003 0.5013 0.5000; 0.5010 0.9978 0.5000; 0.0003 0.9991 0.5000; 0.9982 0.5012 0.5000; 0.3336 0.3315 0.3939; 0.8346 0.3315 0.3937; 0.3319 0.8358 0.3926; 0.8331 0.8337 0.3917; 0.1639 0.1721 0.2869; 0.6624 0.1749 0.2863; 0.1738 0.6551 0.2845; 0.6707 0.6551 0.2844"}}, "run_times": ["a crystal's r²SCAN+rVV10 relaxation in VASP, with steps from PET-MAD (12 atoms): 352 s on 16 vCPUs (AMD EPYC).", "a search of the faces with the learned potential PET-MAD, 7 runs (60 to 66 atoms): 196 to 1,277 s each on 16 vCPUs (AMD EPYC, Intel Xeon).", "a film's r²SCAN+rVV10 relaxation in VASP, with steps from PET-MAD, 11 runs (60 to 66 atoms): 911 to 4,151 s each on 16 vCPUs (AMD EPYC, Intel Xeon).", "relaxations with the learned potential PET-MAD, 4 runs (60 to 66 atoms): 43 to 51 s each on 8 vCPUs (AMD EPYC, Intel Xeon).", "a film's single points in VASP, in r²SCAN+rVV10, r²SCAN, PBEsol and the LDA, with Bader's charges by critic2, 2 runs (60 to 66 atoms): 1,842 to 3,128 s each on 16 vCPUs (AMD EPYC, Intel Xeon).", "a film's one-shot HSE06 single point in VASP, after one in r²SCAN+rVV10 (66 atoms): 1,244 s on 32 vCPUs (Intel Xeon).", "a crystal's single points in VASP, in r²SCAN+rVV10, r²SCAN, PBEsol and the LDA, with Bader's charges by critic2 (12 atoms): 293 s on 8 vCPUs (AMD EPYC).", "a crystal's one-shot HSE06 single point in VASP, after one in r²SCAN+rVV10, 2 runs (12 atoms): 158 to 284 s each on 8 vCPUs (AMD EPYC).", "a crystal's single points in VASP, in r²SCAN+rVV10, r²SCAN, PBEsol and the LDA, with Bader's charges by critic2 (12 atoms): 230 s on 16 vCPUs (AMD EPYC).", "a film's one-shot HSE06 single point in VASP, after one in r²SCAN+rVV10 (60 atoms): 2,303 s on 16 vCPUs (Intel Xeon).", "a molecule's r²SCAN+rVV10 relaxation in VASP, and its single points in the other functionals, 2 runs (2 to 3 atoms): 457 to 496 s each on 16 vCPUs (AMD EPYC)."]}